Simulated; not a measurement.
{"formula": "Ag2TeS3", "space_group": "Cc", "property": "pair of antisites", "of": {"defect": "Ag and Te on each other's sites", "charge": 0}, "method": {"name": "r²SCAN supercell, relaxed in a fixed cell", "program": "dft", "known_error": "It wasn't checked against measurement; in our tests larger cells changed it by up to 0.52 eV, and may change it by more where the two atoms aren't neighbours or leave their sites."}, "notes": ["Two nearby atoms of unlike elements, from among Ag and Te, were exchanged in a supercell of 60 atoms that repeats every 11.5 Å, and all atoms were relaxed in the fixed cell.", "Only the neutral defect was calculated, though in a crystal with a gap a charged one may cost less.", "An element's sites are numbered in the order in which the structure lists them.", "The values leave out spin–orbit coupling.", "The remaining notes are on the crystal's structure and ground state.", "r²SCAN puts Cu's and Ag's filled d levels too high, so such a compound's gap is typically 0.6 to 1.1 eV too narrow, and can close."], "values": {"energy_to_exchange_two_nearby_atoms_eV": 1.96}, "structure": {"cell": {"a": 6.832, "b": 11.562, "c": 7.987, "beta": 115.79}, "sites": [["Ag", "4a", 0, 0.0499, 0], ["Ag", "4a", 0.004, 0.2808, 0.455], ["Te", "4a", 0.0149, 0.3954, 0.9857], ["S", "4a", 0.2308, 0.2287, 0.1007], ["S", "4a", 0.2598, 0.4601, 0.6801], ["S", "4a", 0.281, 0.128, 0.6375]], "relaxed_in": "r²SCAN", "starting_structure": "a measured one from the Crystallography Open Database"}, "ground_state": {"method": "r²SCAN", "program": "dft", "energy_above_hull_meV_per_atom": 0, "magnetic_order": "none"}, "notes_on_the_results": {"notes": ["The cheapest pair that stays exchanged is Ag2–Te (4.01 Å), whose exchange takes 1.96 eV.", "The mean distance to the atoms that were nearest to each site goes from 2.62 to 2.84 Å with Te on Ag2's site (4 S, which end at 2.34 to 3.37 Å) and from 2.39 to 2.45 Å with Ag on Te's site (3 S). Those atoms are each site's nearest before the swap, and needn't be so afterwards. The distances that shorten by 0.4 Å or more, to under 3.6 Å, are 1 S–Te from 3.59 to 2.54 Å, 1 Ag–Ag from 4.05 to 3.08 Å, 1 Ag–Ag from 3.72 to 3.29 Å, 1 Ag–S from 3.49 to 2.89 Å, 1 Ag–Ag from 3.84 to 3.41 Å, 2 S–S from 3.98 to 3.51 Å and 1 more, which may include new bonds. In all, 1 Te, 1 Ag and 2 S move by 0.6 to 0.9 Å.", "The crystal's gap in r²SCAN is 1.58 eV, and the swap leaves 2.0 empty states in it, about 0.5 eV above the valence band. Its filled levels lie up to about 0.2 eV above the valence band.", "A learned potential (PET-OMat) gave DFT its first guesses, and found no other low minimum by pushing the atoms around this pair, leaving aside any in which it goes back. Also relaxed: Ag1–Te (4.00 Å) from its first guess, 0.20 eV higher; Ag1–Te (4.00 Å) from a pushed guess, 0.29 eV higher; Ag2–Te (3.75 Å), 0.45 eV higher; Ag2–Te (3.96 Å), 0.46 eV higher; Ag1–Te (3.72 Å), 0.49 eV higher; Ag1–Te (3.99 Å), 0.71 eV higher. Another Ag2–Te (4.01 Å) and Ag1–Te (4.05 Å) don't count, since on relaxing one of the two atoms goes back to its own site. But the exchange of another Ag2–Te (4.01 Å) then leaves another defect, with an atom of Ag 2.3 Å from the nearest Ag site. That takes only about 0.9 eV, on the relaxation's k-points and with no further check, so the crystal may disorder more easily than its swap suggests. A further pair was relaxed only with that potential, which puts another Ag1–Te (3.99 Å) higher, though it can misrank them."]}, "run_times": {"this_property": ["The learned potential PET-OMat, relaxations of a supercell with an antisite pair, 2 runs (60 atoms): 58 s (6 defect positions) and 77 s (3 defect positions) on 16 vCPUs (AMD EPYC).", "r²SCAN relaxation in a fixed cell, 8 runs (60 atoms, 6 k-points): from 76 s (16 steps) to 5.4 min (11 steps) on 16 vCPUs, summing to 19 min.", "r²SCAN single point, 15 runs (60 atoms): from 25 s to 3.5 min (both of those: 6 k-points, spin-polarised) on 16 vCPUs, summing to 18 min.", "r²SCAN single point, 2 runs (12 atoms): 14 s (30 k-points) and 29 s (90 k-points) on 4 vCPUs (Intel Xeon).", "r²SCAN relaxation in a fixed cell, 4 runs (60 atoms, 6 k-points): from 2.4 min to 4.0 min (both of those: 7 steps) on 4 vCPUs (Intel Xeon), summing to 13 min.", "r²SCAN single point, 7 runs (60 atoms): from 2.8 min to 9.8 min (both of those: 6 k-points, spin-polarised) on 4 vCPUs (Intel Xeon), summing to 34 min.", "Together these used 14 vCPU-hours.", "Its runs, timed or not, include those on the perfect crystal."]}}